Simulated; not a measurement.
{"formula": "Na2Cd2TeO6", "space_group": "C2/m", "property": "elastic stiffness", "method": {"name": "r²SCAN, from the stresses under strains of about 1% with the atoms relaxed, at 0 K", "program": "dft", "known_error": "In our tests of r²SCAN on semiconductors and insulators without moments, the bulk modulus was typically 6% from the measured one (167 crystals), and the shear modulus 4%, mostly too high (57)."}, "notes": ["The constants are the independent ones, in Voigt's notation, with x along a and y in the plane of a and b.", "The first three moduli are a polycrystal's, as Hill's means of Reuss's and Voigt's bounds, and they give the sound speeds and the Debye temperature. The hydrostatic bulk modulus is a single crystal's, in the limit of zero pressure. The minimum conductivity is Cahill's estimate of what vibrations alone would carry in the same solid fully disordered, at high temperature, and isn't the crystal's.", "An elastically stable crystal can still have unstable vibrations.", "The values leave out spin–orbit coupling.", "The remaining notes are on the crystal's structure and ground state.", "The gap of an oxide of Zn, Cd, In or tetravalent Sn in r²SCAN is often half the real one."], "caution": "Some of these results are doubtful; see the notes after them.", "values": {"bulk_modulus_GPa": 67.8, "shear_modulus_GPa": 32.9, "young_modulus_GPa": 85.0, "poisson_ratio": 0.29, "elastically_stable": true, "elastic_constants_GPa": {"C11": 183, "C12": 85.6, "C13": 27.4, "C22": 195, "C23": 13.7, "C33": 81.1, "C44": 12.0, "C55": 26.2, "C66": 52.6, "C15": 0.6, "C25": -5.9, "C35": -12.9, "C46": -6.3}, "density_g_per_cm3": 5.46, "hydrostatic_bulk_modulus_GPa": 56.5, "bulk_modulus_bounds_GPa": [56.5, 79.2], "shear_modulus_bounds_GPa": [25.5, 40.3], "universal_anisotropy_index": 3.3, "bulk_over_shear_modulus": 2.06, "young_moduli_along_x_y_z_GPa": [138, 153, 70.5], "linear_compressibilities_along_x_y_z_per_TPa": [1.93, 3.63, 12.1], "longitudinal_sound_speed_km_per_s": 4.52, "transverse_sound_speed_km_per_s": 2.46, "mean_sound_speed_km_per_s": 2.74, "debye_temperature_K": 341, "minimum_lattice_thermal_conductivity_W_per_m_K": 0.92}, "structure": {"cell": {"a": 5.781, "b": 9.561, "c": 5.789, "beta": 110}, "sites": [["Na", "4g", 0, 0.1734, 0], ["Cd", "4h", 0, 0.3386, 0.5], ["Te", "2c", 0, 0, 0.5], ["O", "4i", 0.2076, 0, 0.2974], ["O", "8j", 0.2063, 0.1467, 0.7052]], "relaxed_in": "r²SCAN", "starting_structure": "a calculated one, made by putting other elements into a structure from the Materials Project or the Crystallography Open Database and relaxing it with the learned potential PET-OMat"}, "ground_state": {"method": "r²SCAN", "program": "dft", "energy_above_hull_meV_per_atom": 26, "magnetic_order": "none"}, "notes_on_the_results": {"notes": ["The crystal is so anisotropic that its polycrystal's moduli are only a rough guide."]}, "run_times": {"this_property": ["r²SCAN relaxation in a fixed cell for the elastic constants, 9 runs (11 atoms, 135 k-points): from 5 s (1 step) to 19 s (4 steps) on 16 vCPUs (Intel Xeon), summing to 1.9 min."]}}